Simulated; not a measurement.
{"what": "The least recoil energy that knocks Ga(OH) off a surface, as in sputtering and in the ion step of plasma atomic layer etching", "surface": "GaAs(110), with one OH on each top Ga and one H on each top As", "kick": "It's given to the group Ga(OH), led by its Ga, along the outward normal. All its atoms get the same velocity, whereas a real collision usually hits one. Of a recoil of the Ga alone, only 80% would be the motion of the group as a whole, so its threshold could be quite different.", "series": "Other records change the material, its ending, the modifier, its coverage, the kicked atoms or the angle.", "method": "Born–Oppenheimer molecular dynamics in plane-wave PAW DFT, with r²SCAN in VASP, a cutoff of 400 eV and no dipole correction. It has a shifted 2×2 mesh, Gaussian smearing of 0.08 eV, whose free energy it follows, and the PAW files As, Ga_d, H and O.", "search": "The kicked atoms are given one common velocity, and the rest start still, at 0 K. Velocity Verlet moves them on VASP's forces, with no thermostat and a time step that keeps each move under about 0.1 Å. As bonds stretch, the electrons are solved again from spin-polarised starts, and a lower state is taken. A trial near the threshold then goes back to about where that state became the lower. The energy that it still gains is added to the outward motion of the kicked atoms and their ligands. A trial ends once the leading atom has turned back, or has come clear, with whatever it carries, by 2.5 Å more than the covalent radii's sum and at least 4 Å, or by 0.8 Å less once it's over the whole slab and pulled by under 0.2 eV/Å. One that does neither in 1.6 ps or 700 steps, or that nears the slab's next image, counts as not leaving. One that is clear counts as leaving if it has energy to spare. That is its kinetic energy along the normal, less the binding that remains and the numerical drift of the total energy, of which a hot molecule, or one with atoms that weren't kicked, is charged only its rise's share. The binding comes from the slab and the fragment calculated apart, each neutral and as it stands. Kicks are tried until one that takes it off and one that doesn't lie within 6%. That assumes that a stronger kick never does less, which can fail where the atom runs into others or can take them with it. Where that seemed likely, a weaker kick was tried too.", "limits": "This is one site and one direction, and counts only the first flight. What leaves is taken to be neutral, and the electrons stay in their lowest state that was found. Their total spin is free to change, which a real flight may be too quick for, and would then cost more. There are no vibrations, which would spread the threshold, and no spin–orbit coupling, which would lower it for a heavy open-shell atom. It isn't the ion energy at which sputtering begins, since an ion passes on only part of its energy, and that has to be turned outwards.", "check_against_measurements": "Three thresholds in r²SCAN were checked against electron-beam damage. A threshold's largest part is the energy to free an atom, which was checked by 24 elements' cohesive energies, without zero-point or spin–orbit terms. In r²SCAN those are a mean of 0.36 eV (6%) off, and the differences between elements 0.51 eV (25%), of which 94% have the right sign. The three thresholds meet the marks that were set beforehand, and those differences miss theirs, of 20%. Neither check has a surface of this sort, so it's unchecked.", "slab": "Ga₃₀As₃₀H₂₄O₁₂, over 135 Å². The slab was cut from the bulk crystal, with 5 atomic layers and the same ending on its back. That and the lowest 2 atomic layers are held. The best arrangements from annealing with the learned potential PET-MAD-S were at most 0.01 eV lower in DFT. Its lattice is r²SCAN+rVV10's, from our DFT code. Its free atoms were relaxed in r²SCAN in VASP, to a largest force of 0.04 eV/Å.", "threshold_in_r²SCAN": {"eV": 6.47, "between_eV": [6.295, 6.641], "found": "as the middle of those two kicks, to within 2.7%", "the_Ga_leaves_just_above_it_as": "Ga(OH)", "ratio_to_the_frozen_removal_energy": 1.51}, "the_kicked_atoms": {"about": "In r²SCAN, before the kick. Bonds are judged by distance, up to 1.25 times the covalent radii's sum, but none is counted between a compound's cations, and only one for an H on a non-metal. Bader's charges scatter by about 0.1 e between like atoms.", "kicked_mass_Da": 86.7, "depth_of_the_Ga_under_the_highest_atom_Å": 1.94, "bonds_to_the_rest_Å": {"Ga–As": [2.44, 2.44, 2.47]}, "bonds_within_the_group_Å": {"Ga–O": [1.82], "O–H": [0.97]}, "Bader_charges_e": {"the_kicked_Ga": 1.09, "the_whole_group": 0.45, "mean_of_the_atoms_that_hold_it": {"As": -0.44}}, "the_slab's_gap_on_these_k_points_eV": 2.63}, "frozen_removal_energy": {"about": "The energy to take the kicked atoms far away with every atom frozen, theirs and the slab's, as single points on the r²SCAN structure. The slab and the free atoms are each neutral, and each the lowest that a few starting spins led to. The other methods start from r²SCAN's electronic states, and only rVV10 has long-range dispersion. Nothing relaxes, so it's more than a desorption energy.", "eV": {"r²SCAN": 4.28, "r²SCAN+rVV10": 4.53, "PBEsol": 4.2, "RPBE": 3.21, "HSE06": 4.3}, "the_methods": "agree that it costs energy", "spread_eV": 1.33, "spread_%_of_r²SCAN's": 30.9, "moments_in_r²SCAN_μB": {"free Ga(OH)": 0, "the slab that is left": 2.0}}, "trials_in_r²SCAN": [{"kick_eV": 6.295, "outcome": "the Ga turned back", "after_fs": 199, "steps_calculated": 133, "highest_rise_of_the_group's_centre_Å": 3.12, "drift_of_the_total_energy_%_of_the_kick": 3.9}, {"kick_eV": 6.641, "outcome": "Ga(OH) leaves", "after_fs": 241, "steps_calculated": 161, "highest_rise_of_the_group's_centre_Å": 4.07, "binding_that_remains_eV": 0.06, "spare_eV": 0.13, "gained_by_changes_of_spin_state_eV": 0.01, "drift_of_the_total_energy_%_of_the_kick": 4.1}, {"kick_eV": 7.869, "outcome": "Ga(OH) leaves", "after_fs": 136, "steps_calculated": 91, "highest_rise_of_the_group's_centre_Å": 3.97, "kinetic_energy_along_the_normal_eV": 2.33, "binding_that_remains_eV": 0.06, "spare_eV": 2.19, "gained_by_changes_of_spin_state_eV": 0.04, "drift_of_the_total_energy_%_of_the_kick": 2.2}], "the_slowest_flight_that_left": {"about": "In r²SCAN, after the kick of 6.641 eV. The rise, the kinetic energy and the pull are along the normal, for the centre of mass of the kicked atoms with any ligands that hung on them, less any that have broken away. Their moment is that within the PAW spheres, which hold only part of it.", "columns": ["fs", "rise_Å", "kinetic_energy_eV", "the_cell's_potential_energy_eV", "pull_back_eV_per_Å", "moment_μB"], "rows": [[13.3, 0.5, 6.07, 0.57, 1.89, 0.0], [28.3, 1.03, 4.9, 1.6, 2.39, 0.0], [44.8, 1.54, 3.66, 2.63, 2.41, 0.0], [62.8, 2.01, 2.58, 3.34, 2.11, 0.0], [86.8, 2.52, 1.56, 4.07, 1.89, 0.0], [118.3, 3.01, 0.73, 4.83, 1.46, 0.0], [167.8, 3.5, 0.3, 5.15, 0.38, 0.0], [232.3, 4.0, 5.27, 0.01, 0.0]], "hardest_pull_eV_per_Å": 2.51, "at_a_rise_of_Å": 1.27, "as_Ga(OH)_comes_clear": {"angle_from_the_normal_deg": 57, "kinetic_energy_of_its_sideways_motion_eV": 0.62, "kinetic_energy_of_its_rotation_and_vibration_eV": 0.06, "kinetic_energy_of_the_slab_eV": 0.74, "largest_move_of_an_atom_of_the_slab_Å": 1.17}}, "tests_of_the_method": {"The frozen removal energy in r²SCAN on a Γ-centred 3×3 mesh": {"eV": 4.28, "difference_eV": 0.0, "difference_%": -0.1}}, "structure": {"about": "In Å, with atoms counted from 0.", "cell": [[11.98, 0.0, 0.0], [0.0, 11.295, 0.0], [0.0, 0.0, 26.0]], "symbols": ["Ga", "Ga", "Ga", "Ga", "Ga", "Ga", "As", "As", "As", "As", "As", "As", "Ga", "Ga", "Ga", "Ga", "Ga", "Ga", "As", "As", "As", "As", "As", "As", "Ga", "Ga", "Ga", "Ga", "Ga", "Ga", "As", "As", "As", "As", "As", "As", "Ga", "Ga", "Ga", "Ga", "Ga", "Ga", "As", "As", "As", "As", "As", "As", "Ga", "Ga", "Ga", "Ga", "Ga", "Ga", "As", "As", "As", "As", "As", "As", "O", "H", "O", "H", "O", "H", "O", "H", "O", "H", "O", "H", "H", "H", "H", "H", "H", "H", "O", "H", "O", "H", "O", "H", "O", "H", "O", "H", "O", "H", "H", "H", "H", "H", "H", "H"], "positions": [[7.994, 11.256, 3.94], [7.993, 5.608, 3.94], [0.006, 11.257, 3.94], [0.007, 5.608, 3.942], [3.999, 11.257, 3.94], [4.0, 5.609, 3.94], [9.991, 1.36, 4.066], [9.991, 7.006, 4.065], [2.003, 1.36, 4.065], [2.004, 7.007, 4.065], [5.998, 1.359, 4.064], [5.997, 7.007, 4.065], [9.982, 2.848, 6.015], [9.983, 8.494, 6.014], [1.995, 2.848, 6.015], [1.995, 8.494, 6.015], [5.989, 2.847, 6.014], [5.989, 8.495, 6.014], [0.0, 4.254, 5.992], [-0.001, 9.901, 5.988], [3.993, 4.253, 5.988], [3.993, 9.901, 5.988], [7.986, 4.253, 5.988], [7.987, 9.9, 5.988], [0.0, 5.642, 8.012], [0.0, -0.006, 8.01], [3.993, 5.641, 8.01], [3.993, -0.006, 8.01], [7.986, 5.641, 8.01], [7.987, -0.007, 8.01], [1.997, 7.058, 7.994], [1.997, 1.411, 7.994], [5.99, 7.059, 7.994], [5.99, 1.411, 7.994], [9.983, 7.058, 7.994], [9.984, 1.41, 7.994], [1.998, 8.486, 9.972], [1.997, 2.838, 9.972], [5.991, 8.487, 9.972], [5.99, 2.838, 9.972], [9.984, 8.486, 9.972], [9.984, 2.838, 9.972], [3.994, 9.9, 10.023], [3.994, 4.252, 10.023], [7.988, 9.9, 10.023], [7.988, 4.251, 10.022], [0.001, 9.899, 10.022], [0.001, 4.252, 10.024], [3.997, 11.268, 12.081], [3.997, 5.62, 12.08], [7.99, 11.267, 12.08], [7.99, 5.618, 12.078], [0.003, 11.265, 12.079], [0.004, 5.618, 12.081], [5.996, 1.364, 11.939], [5.996, 7.011, 11.938], [9.989, 1.363, 11.938], [9.989, 7.01, 11.939], [2.002, 1.363, 11.939], [2.002, 7.012, 11.939], [3.87, 10.172, 13.53], [4.706, 10.087, 14.008], [3.868, 4.524, 13.529], [4.701, 4.445, 14.012], [7.857, 10.17, 13.528], [8.69, 10.083, 14.009], [7.857, 4.521, 13.526], [8.688, 4.442, 14.014], [11.852, 10.165, 13.525], [0.7, 10.095, 14.018], [11.857, 4.522, 13.529], [0.709, 4.449, 14.017], [6.024, 2.278, 13.136], [6.024, 7.923, 13.136], [10.017, 2.275, 13.136], [10.015, 7.921, 13.137], [2.026, 2.276, 13.137], [2.028, 7.924, 13.136], [7.857, 10.155, 2.505], [8.676, 10.107, 2.001], [7.853, 4.507, 2.505], [8.671, 4.458, 2.0], [11.848, 10.156, 2.504], [0.688, 10.106, 2.002], [11.853, 4.505, 2.507], [0.693, 4.458, 2.005], [3.858, 10.156, 2.504], [4.677, 10.106, 2.0], [3.862, 4.509, 2.504], [4.682, 4.457, 2.003], [10.014, 2.266, 2.864], [10.016, 7.911, 2.863], [2.028, 2.266, 2.864], [2.027, 7.912, 2.863], [6.022, 2.264, 2.863], [6.022, 7.912, 2.863]], "held_atoms": [0, 1, 2, 3, 4, 5, 6, 7, 8, 9, 10, 11, 12, 13, 14, 15, 16, 17, 18, 19, 20, 21, 22, 23, 78, 79, 80, 81, 82, 83, 84, 85, 86, 87, 88, 89, 90, 91, 92, 93, 94, 95], "kicked_atoms": [48, 60, 61], "direction_of_the_kick": [0, 0, 1], "moves_of_over_0.2_Å_by_the_end_of_the_trial_at_6.641_eV": {"As 31": [0.04, 0.07, 0.18], "Ga 37": [0.06, -0.39, 0.54], "Ga 39": [-0.04, -0.31, 0.41], "As 42": [0.0, 0.2, 0.25], "As 43": [0.0, -0.22, 0.15], "As 47": [0.12, -0.15, 0.08], "Ga 48": [0.01, 1.87, 3.99], "As 54": [0.13, 0.13, 0.63], "As 58": [-0.16, 0.06, 0.63], "O 60": [0.15, 3.01, 4.37], "H 61": [-0.31, 3.78, 4.46], "O 62": [0.13, 0.17, 0.14], "H 63": [0.2, 0.07, -0.02], "O 64": [0.52, -0.27, -0.04], "H 65": [0.6, -0.08, -0.22], "O 66": [-0.11, 0.19, 0.1], "O 68": [-0.42, -0.13, -0.01], "H 69": [-0.59, -0.71, -0.22], "O 70": [-0.07, 0.27, 0.15], "H 71": [-0.1, 0.38, 0.2], "H 72": [1.02, 0.36, -0.16], "H 76": [-1.12, 0.29, -0.17]}}, "run_times": ["r²SCAN relaxation in VASP (96 atoms): 1,461 s on 32 vCPUs (AMD EPYC).", "single point in VASP (r²SCAN), 6 runs (93 to 96 atoms): 416 to 1,878 s each on 32 vCPUs (AMD EPYC, Intel Xeon).", "single points of a free atom or molecule in VASP, in several spin states (r²SCAN), 3 runs (3 atoms): 58 to 78 s each on 16 vCPUs (AMD EPYC).", "a leg of a r²SCAN trajectory in VASP, 12 runs (96 atoms): 1,171 to 6,433 s each on 32 vCPUs (AMD EPYC, Intel Xeon).", "single points in VASP (r²SCAN, r²SCAN+rVV10, PBEsol, RPBE), 2 runs (93 to 96 atoms): 545 to 1,719 s each on 32 vCPUs (AMD EPYC).", "single points of a free atom or molecule in VASP, in several spin states (r²SCAN, r²SCAN+rVV10, PBEsol, RPBE) (3 atoms): 82 s on 16 vCPUs (AMD EPYC).", "r²SCAN single point in VASP, with Bader's charges by critic2 (96 atoms): 241 s on 32 vCPUs (AMD EPYC).", "single points in VASP (r²SCAN, HSE06), 2 runs (93 to 96 atoms): 4,390 to 5,536 s each on 32 vCPUs (AMD EPYC, Intel Xeon).", "single points of a free atom or molecule in VASP, in several spin states (r²SCAN, HSE06) (3 atoms): 76 s on 16 vCPUs (AMD EPYC)."]}